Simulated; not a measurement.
{"formula": "SiC", "space_group": "P3m1", "property": "a calculation that gave no result", "of": {"calculation": "the study of a defect", "settings": {"put": "vacancy", "on": "C", "light": true}}, "method": {"name": "the study of a defect, for the crystal as relaxed in r²SCAN", "program": "VASP 6.6.1"}, "notes": ["The remaining notes are on the crystal's structure and ground state.", "The gap in r²SCAN is typically 20 to 30% too narrow, by our tests."], "structure": {"cell": {"a": 3.079, "c": 90.638}, "sites": [["Si", "1a", 0, 0, 0], ["Si", "1a", 0, 0, 0.0556], ["Si", "1a", 0, 0, 0.1112], ["Si", "1a", 0, 0, 0.2222], ["Si", "1a", 0, 0, 0.2778], ["Si", "1a", 0, 0, 0.3889], ["Si", "1a", 0, 0, 0.4445], ["Si", "1a", 0, 0, 0.5556], ["Si", "1a", 0, 0, 0.6667], ["Si", "1a", 0, 0, 0.7223], ["Si", "1a", 0, 0, 0.8333], ["Si", "1a", 0, 0, 0.8889], ["Si", "1b", "1/3", "2/3", 0.0278], ["Si", "1b", "1/3", "2/3", 0.1389], ["Si", "1b", "1/3", "2/3", 0.1945], ["Si", "1b", "1/3", "2/3", 0.3056], ["Si", "1b", "1/3", "2/3", 0.3612], ["Si", "1b", "1/3", "2/3", 0.4722], ["Si", "1b", "1/3", "2/3", 0.5278], ["Si", "1b", "1/3", "2/3", 0.6111], ["Si", "1b", "1/3", "2/3", 0.6945], ["Si", "1b", "1/3", "2/3", 0.7778], ["Si", "1b", "1/3", "2/3", 0.8611], ["Si", "1b", "1/3", "2/3", 0.9445], ["Si", "1c", "2/3", "1/3", 0.0834], ["Si", "1c", "2/3", "1/3", 0.1667], ["Si", "1c", "2/3", "1/3", 0.25], ["Si", "1c", "2/3", "1/3", 0.3334], ["Si", "1c", "2/3", "1/3", 0.4167], ["Si", "1c", "2/3", "1/3", 0.5], ["Si", "1c", "2/3", "1/3", 0.5833], ["Si", "1c", "2/3", "1/3", 0.6389], ["Si", "1c", "2/3", "1/3", 0.75], ["Si", "1c", "2/3", "1/3", 0.8056], ["Si", "1c", "2/3", "1/3", 0.9167], ["Si", "1c", "2/3", "1/3", 0.9723], ["C", "1a", 0, 0, 0.0208], ["C", "1a", 0, 0, 0.0764], ["C", "1a", 0, 0, 0.132], ["C", "1a", 0, 0, 0.2431], ["C", "1a", 0, 0, 0.2987], ["C", "1a", 0, 0, 0.4097], ["C", "1a", 0, 0, 0.4653], ["C", "1a", 0, 0, 0.5764], ["C", "1a", 0, 0, 0.6875], ["C", "1a", 0, 0, 0.7431], ["C", "1a", 0, 0, 0.8542], ["C", "1a", 0, 0, 0.9098], ["C", "1b", "1/3", "2/3", 0.0487], ["C", "1b", "1/3", "2/3", 0.1597], ["C", "1b", "1/3", "2/3", 0.2153], ["C", "1b", "1/3", "2/3", 0.3264], ["C", "1b", "1/3", "2/3", 0.382], ["C", "1b", "1/3", "2/3", 0.4931], ["C", "1b", "1/3", "2/3", 0.5487], ["C", "1b", "1/3", "2/3", 0.632], ["C", "1b", "1/3", "2/3", 0.7154], ["C", "1b", "1/3", "2/3", 0.7987], ["C", "1b", "1/3", "2/3", 0.882], ["C", "1b", "1/3", "2/3", 0.9654], ["C", "1c", "2/3", "1/3", 0.1043], ["C", "1c", "2/3", "1/3", 0.1876], ["C", "1c", "2/3", "1/3", 0.2709], ["C", "1c", "2/3", "1/3", 0.3543], ["C", "1c", "2/3", "1/3", 0.4376], ["C", "1c", "2/3", "1/3", 0.5209], ["C", "1c", "2/3", "1/3", 0.6042], ["C", "1c", "2/3", "1/3", 0.6598], ["C", "1c", "2/3", "1/3", 0.7708], ["C", "1c", "2/3", "1/3", 0.8264], ["C", "1c", "2/3", "1/3", 0.9375], ["C", "1c", "2/3", "1/3", 0.9931]], "relaxed_in": "r²SCAN", "starting_structure": "a measured one from the Crystallography Open Database"}, "ground_state": {"method": "r²SCAN", "program": "our DFT code", "energy_above_hull_meV_per_atom": 0, "magnetic_order": "none"}, "notes_on_the_results": {"notes": ["Its levels aren't settled, since at a charge of +4 and +2 a run didn't finish or didn't settle."]}, "run_times": {"this_calculation": ["Our DFT code, r²SCAN single point (72 atoms, 64 k-points): 16 s on 16 vCPUs (AMD EPYC).", "Our DFT code, HSE06 single point with band energies (72 atoms, 49 k-points, bands at 1 k-point): 7.1 min on 32 vCPUs (AMD EPYC).", "Our DFT code, r²SCAN single point with band energies (72 atoms, 100 k-points, bands at 4 k-points): 19 s on 16 vCPUs (AMD EPYC).", "Our DFT code, r²SCAN DFPT Γ-point phonons, permittivity and Born charges with their ground state (72 atoms, 64 k-points, further k-points of its own for the field's response): 13 min on 16 vCPUs (AMD EPYC)."]}}